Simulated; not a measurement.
{"formula": "Hf6AuIn", "space_group": "Pm-3", "property": "optical response and colour of a metal", "method": {"name": "r²SCAN", "program": "dft", "known_error": "In our tests on 21 metals, its reflectance near 633 nm missed the measured one by 4 percentage points in the median, but by 19 to 28 in copper, TiN and AuAl₂, and in an earlier test by 38 in VN."}, "notes": ["The spectrum is that of independent particles, without local fields or spin–orbit coupling. The free electrons' damping isn't calculated, but taken as 0.1 eV. The transitions between bands are smeared by 0.1 eV, and their lifetimes, which would smooth peaks and dips, are left out.", "A reflectance is a flat surface's at normal incidence, and the colour is that of its mirror reflection in daylight. They and ε are means over polarisations. The film is free-standing and has that mean ε, and the sunlight is AM1.5G. The sphere is far smaller than the wavelength, and a value for a range is a mean over photon energy.", "The lowest plasmon is taken as the first energy at which ε₁ rises through zero with an ε₂ under 2, or under 5 if that zero is sharp. The strongest peak of energy loss can lie far higher. Over 8 eV ε₁ often grazes zero, so the plasmon can be many eV wide, and another zero could have counted. Its energy hasn't been tested against measurement."], "structure": {"cell": {"a": 5.504}, "sites": [["Hf", "6f", 0.2465, 0, 0.5], ["Au", "1a", 0, 0, 0], ["In", "1b", 0.5, 0.5, 0.5]], "relaxed_in": "r²SCAN", "starting_structure": "a guess, made by putting other elements into a known structure and scaling its cell"}, "values": {"unscreened_plasma_energy_of_free_electrons_eV": 2.97, "lowest_plasmon_eV": 15.54, "interband_onset_eV": null, "reflectance_percent": {"450 nm": 58, "550 nm": 67, "633 nm": 69, "650 nm": 69}, "permittivity_at_633_nm": {"ε1": -13, "ε2": 28}, "interband_ε2": {"0.5 eV": 63, "0.75 eV": 67, "1 eV": 50, "1.25 eV": 38, "1.5 eV": 39, "2 eV": 27, "3 eV": 11, "5 eV": 7.0}, "plasmonic_quality_−ε1/ε2_at_633_nm": 0.47, "colour_CIELAB": {"L*": 85, "a*": -1, "b*": 8, "C*": 8}, "sunlight_absorbed_by_an_opaque_piece_percent": 35, "daylight_through_a_10_nm_film_percent": 20, "absorption_of_a_small_sphere_in_water_um2_per_um3": {"400 to 700 nm": 17, "700 to 1350 nm": 3.4}, "mean_interband_ε2_from_800_to_2500_nm": 51}, "ground_state": {"method": "r²SCAN", "program": "dft", "energy_above_hull_meV_per_atom": 44, "magnetic_order": "none"}, "notes_on_the_results": {"notes": ["The mean ε₁ first rises through zero at 0.49 eV, but with an ε₂ of 70 that is too damped to count as a plasmon. The lowest zero that is sharp, or has little loss, is the plasmon at 15.54 eV.", "Up to 8 eV, the mean ε₂ of the transitions between bands has a local peak of 8.4 at 6.7 eV. It is already over 1 at 0.3 eV, the lowest energy that is looked at, so no onset is given. A clear window, in which it stays under 1 just above the plasmon, is looked for only where the plasmon lies under 5 eV.", "Between 0.5 and 5 eV, a small sphere of it in water absorbs with its most prominent peak at 4.16 eV, where its cross-section for each volume is 58 μm² per μm³ and ε is −0.53 + 6.3i. The sphere's plasmon needs ε₁ near −3.5 and a small ε₂."]}, "run_times": {"this_property": ["r²SCAN single point with independent-particle optics (8 atoms, 432 k-points, 173 bands, k·p interpolation between the k-points): 94 s on 4 vCPUs (Intel Xeon)."]}}